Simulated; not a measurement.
{"formula": "Y5Co2Au2", "space_group": "P-1", "property": "Bader charges", "method": {"name": "r²SCAN, with Bader's analysis of the density", "program": "our DFT code", "known_error": "In our tests on over 100 crystals, our DFT code's and VASP's mean charges of an element differed by 0.01 e in the median, and by about 0.3 e at most, in perchlorates, where our DFT code's match a calculation with all the electrons."}, "notes": ["Sites are numbered by element in the order of the structure's list, and are given only where an element's atoms differ by 0.05 e or more.", "A Bader charge is not an oxidation state: in a salt it's usually smaller, and in an alloy it also counts how the atoms share the space.", "Our own script averages the atoms' charges, and gives any maximum of the density on a bond between two like atoms of a non-metal or metalloid to those atoms.", "Electrons between the atoms, as in an electride, count as an atom's unless the density has a maximum there.", "The values leave out spin–orbit coupling.", "The remaining notes are on the crystal's structure and ground state.", "r²SCAN puts the magnetic metals Cr, Fe and Co too low in energy beside many of their compounds, so one that has been made can seem unstable, most of all where that element is among its competing phases.", "r²SCAN can give a metal moments that are too large, or that the real one lacks, and can choose the wrong order."], "caution": "The crystal's structure or ground state is in some doubt; see the notes after the results.", "values": {"mean_charges_e": {"Y": 1.52, "Co": -1.86, "Au": -1.94}, "charges_of_unlike_sites_e": {"Y1": 1.3, "Y2": 1.3, "Y3": 1.61, "Y4": 1.53, "Y5": 1.53, "Y6": 1.61}, "mean_basin_volumes_Å3": {"Y": 17.1, "Co": 26.9, "Au": 34.6}}, "structure": {"cell": {"a": 7.215, "b": 7.311, "c": 8.527, "alpha": 89.75, "beta": 67.98, "gamma": 89.09}, "sites": [["Y", "1a", 0, 0, 0], ["Y", "1e", 0.5, 0.5, 0], ["Y", "2i", 0.0547, 0.6782, 0.2803], ["Y", "2i", 0.2141, 0.1818, 0.253], ["Y", "2i", 0.2862, 0.677, 0.7483], ["Y", "2i", 0.4421, 0.1754, 0.7204], ["Co", "2i", 0.1068, 0.3927, 0.9978], ["Co", "2i", 0.3959, 0.8936, 0.9962], ["Au", "2i", 0.1793, 0.9815, 0.5702], ["Au", "2i", 0.3177, 0.4874, 0.4286]], "relaxed_in": "r²SCAN", "starting_structure": "a calculated one from the Alexandria database"}, "ground_state": {"method": "r²SCAN", "program": "our DFT code", "energy_above_hull_meV_per_atom": 94, "magnetic_order": "antiferromagnetic"}, "notes_on_the_results": {"notes": ["The remaining notes are on the crystal's structure and ground state.", "The crystal's relaxation began in space group Cmce with 18 atoms in the primitive cell, and didn't keep that symmetry.", "Against the structure on which the magnetic orders were first compared, the lowest one's relaxation strains the crystal by up to 3.1% and shifts atoms by up to 0.29 Å."]}, "run_times": {"this_property": ["Our DFT code, r²SCAN single point with Bader charges (36 atoms, 150 k-points, spin-polarised): 32 min on 16 vCPUs (AMD EPYC)."]}}